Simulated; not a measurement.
{"formula": "LaNi2GaSn", "space_group": "P4/nmm", "property": "plasma frequency and Fermi velocity", "method": {"name": "r²SCAN", "program": "The DFT code and BoltzTraP2 26.3.1", "known_error": "In our tests on 28 metals, its plasma frequencies missed the measured ones by 13% in the median and were mostly too high, most of all in the magnets Fe and FeSn, at 1.7 and 2.6 times the measured."}, "notes": ["BoltzTraP2 interpolated the bands from 680 irreducible k-points. The sums over the Fermi surface are at 300 K, without spin–orbit coupling. The plasma frequency is Drude's, unscreened. All electrons are taken to have one mean free path λ, which isn't calculated. Correlations that make electrons heavier are left out."], "values": {"plasma_frequency_eV": 4.15, "rms_fermi_velocity_1e5_m_per_s": 3.88, "resistivity_times_mean_free_path_1e-16_ohm_m2": 11.8, "lowest_plasma_frequency_eV": 3.52, "highest_plasma_frequency_eV": 4.43, "resistivity_times_mean_free_path_along_best_axis_1e-16_ohm_m2": 9.93, "resistivity_times_mean_free_path_along_worst_axis_1e-16_ohm_m2": 19.0}, "structure": {"origin_choice": 2, "cell": {"a": 4.377, "c": 9.883}, "sites": [["La", "2c", 0.25, 0.25, 0.2537], ["Ni", "2a", 0.75, 0.25, 0], ["Ni", "2c", 0.25, 0.25, 0.6101], ["Ga", "2b", 0.75, 0.25, 0.5], ["Sn", "2c", 0.25, 0.25, 0.8686]], "relaxed_in": "r²SCAN", "starting_structure": "a calculated one from the Open Quantum Materials Database"}, "ground_state": {"method": "r²SCAN", "program": "dft", "energy_above_hull_meV_per_atom": 25, "magnetic_order": "none"}, "notes_on_the_results": {"notes": ["The plasma frequency is 4.43 eV in the ab plane and 3.52 along c, with a root mean square of 4.15. On their own k-mesh, these sums have 0.83 states per eV and atom at the Fermi level.", "The resistivity times λ is 9.93 × 10⁻¹⁶ Ω m² in the ab plane and 19.0 along c, with a harmonic mean of 11.8."]}, "run_times": {"this_property": ["r²SCAN single point with band energies (10 atoms, 256 k-points, bands at 50 k-points): 25 s on 4 vCPUs (Intel Xeon).", "r²SCAN single point with band energies, 6 runs (10 atoms, 256 k-points): from 13 s (bands at 126 k-points) to 39 s (bands at 320 k-points) on 16 vCPUs (Intel Xeon), summing to 2.4 min.", "BoltzTraP2, band interpolation and Boltzmann transport, 4 runs (10 atoms, 8 bands): from 3 s (50 irreducible k-points) to 7 s (680 irreducible k-points) on 4 vCPUs (AMD EPYC), summing to 19 s.", "Together these used 42 vCPU-minutes."]}}